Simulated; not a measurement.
{"formula": "Ca3RhAu2", "space_group": "Pnma", "property": "Bader charges", "method": {"name": "r²SCAN, with Bader's analysis of the density", "program": "our DFT code", "known_error": "In our tests on over 100 crystals, our DFT code's and VASP's mean charges of an element differed by 0.01 e in the median, and by about 0.3 e at most, in perchlorates, where our DFT code's match a calculation with all the electrons."}, "notes": ["Sites are numbered by element in the order of the structure's list, and are given only where an element's atoms differ by 0.05 e or more.", "A Bader charge is not an oxidation state: in a salt it's usually smaller, and in an alloy it also counts how the atoms share the space.", "Our own script averages the atoms' charges, and gives any maximum of the density on a bond between two like atoms of a non-metal or metalloid to those atoms.", "Electrons between the atoms, as in an electride, count as an atom's unless the density has a maximum there.", "The values leave out spin–orbit coupling."], "values": {"mean_charges_e": {"Ca": 1.37, "Rh": -1.15, "Au": -1.48}, "charges_of_unlike_sites_e": {"Au1": -1.56, "Au2": -1.4}, "mean_basin_volumes_Å3": {"Ca": 15.0, "Rh": 27.6, "Au": 37.8}}, "structure": {"cell": {"a": 11.842, "b": 4.317, "c": 11.608}, "sites": [["Ca", "4c", 0.0439, 0.25, 0.1272], ["Ca", "4c", 0.2315, 0.25, 0.7905], ["Ca", "4c", 0.3842, 0.25, 0.0517], ["Rh", "4c", 0.128, 0.25, 0.3725], ["Au", "4c", 0.3115, 0.25, 0.5031], ["Au", "4c", 0.4961, 0.25, 0.8076]], "relaxed_in": "r²SCAN", "starting_structure": "a calculated one from the Alexandria database"}, "ground_state": {"method": "r²SCAN", "program": "our DFT code", "energy_above_hull_meV_per_atom": 38, "magnetic_order": "none"}, "run_times": {"this_property": ["Our DFT code, r²SCAN single point with Bader charges (24 atoms, 144 k-points): 39 s on 16 vCPUs (Intel Xeon)."]}}